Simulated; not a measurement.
{"formula": "Mg2CdZn2Te5", "space_group": "I-4m2", "property": "point defect", "of": {"defect": "Al on Zn's site"}, "method": {"name": "DD-RSH-CAM supercell at one k-point, with the atoms held where r²SCAN+rVV10 left them after a search in PBEsol, and corrected for its size", "program": "VASP 6.6.1, with our DFT code for the band gap and the permittivities, and pydefect 0.10.1 for the correction", "known_error": "Seventeen donors' levels were 0.19 eV from measured ones on average, but the six deeper than 0.1 eV were 0.4 off and the worst 1.7."}, "notes": ["Charges from +1 to −1 were calculated, in a supercell of 50 atoms whose images lie 9.9 Å apart. There, at one mean-value k-point, away from Γ, VASP relaxed ten defect structures with PBEsol, and then, with r²SCAN+rVV10, the best at each charge that the defect held. A relaxation stops, often at its first step in the second functional, once it is predicted to gain under 4 meV more in the first or 8 meV in the second, and that gain is counted. One that runs out of steps may have up to 50 meV left. The size correction (after Kumagai and Oba) uses a static permittivity of 8.8 to 9.2 by axis.", "Only the nearest neighbours are listed, so longer bonds may be left out.", "The remaining notes are on the crystal's structure and ground state.", "The gap in r²SCAN+rVV10 is typically 20 to 30% too narrow, by our tests.", "With spin–orbit coupling a gap in r²SCAN+rVV10 is usually too narrow, so it needn't be nearer the real one than the gap without."], "structure": {"cell": {"a": 4.446, "c": 31.845}, "sites": [["Mg", "4e", 0, 0, 0.1979], ["Cd", "2a", 0, 0, 0], ["Zn", "4e", 0, 0, 0.4005], ["Te", "2c", 0, 0.5, 0.25], ["Te", "4f", 0, 0.5, 0.0538], ["Te", "4f", 0, 0.5, 0.6456]], "relaxed_in": "r²SCAN+rVV10", "starting_structure": "a calculated one, made by putting other elements into a structure from the Materials Project or the Crystallography Open Database and relaxing it with the learned potential PET-OMat"}, "values": {"host_band_gap_eV": 2.88, "stable_charges": [1, -1], "transition_levels": [{"charges": "+1/-1", "above_valence_band_eV": 2.6, "below_conduction_band_eV": 0.29}]}, "ground_state": {"method": "r²SCAN+rVV10", "program": "our DFT code", "energy_above_hull_meV_per_atom": 15, "magnetic_order": "none"}, "notes_on_the_results": {"notes": ["VASP then ran DD-RSH-CAM on three of the defect's structures and on the perfect cell, with the atoms held. Those are the states that were stable in r²SCAN or might become so, and the hybrid hasn't tested any other charge. The valence-band top is the perfect cell's highest level, moved by r²SCAN's step from its k-point to the true top, and the gap of 2.9 eV is DD-RSH-CAM's by our DFT code. These values leave out spin–orbit coupling, which narrows the ground state's gap by 0.26 eV. DD-RSH-CAM's share of exact exchange falls from 100% at short range to 16% at long range, which is the inverse of the crystal's electronic permittivity, and is half way between at 0.4 Å.", "As the Fermi level rises through the gap, the defect's charge goes from +1 to −1. (+1/−1) lies 2.60 eV above the valence-band top and 0.29 eV below the conduction-band bottom. It takes more than one electron at once (negative U), and there the charge 0 lies 0.17 eV higher.", "Counting from the valence-band top, the study from r²SCAN+rVV10's energies, in HSE06's gap of 2.3 eV, has (+1/−1) at 2.22 eV. That puts (+1/−1) 0.10 eV below HSE06's conduction-band bottom.", "At a charge of +1, it has 4 Te at 2.66 Å, where Zn had 4 Te at 2.66 Å. At a charge of −1, it has 3 Te at 2.74 to 2.83 Å, 2 Mg at 2.95 to 2.98 Å and 1 Zn at 3.31 Å, where Zn had 4 Te at 2.66 Å, and lies 1.9 Å off the site."]}, "run_times": {"this_property": ["Our DFT code, r²SCAN DFPT permittivity and Born charges with their ground state (10 atoms, 49 k-points, 200-point k-mesh for the density and further k-points of its own for the field's response): 44 s on 16 vCPUs (AMD EPYC).", "Our DFT code, RPA@r²SCAN dielectric matrix at one q-point with its ground state (10 atoms, 9 k-points, 1,313 empty bands, 150 eV screening cutoff): 87 s on 16 vCPUs (AMD EPYC).", "Our DFT code, DD-RSH-CAM single point (10 atoms, 25 k-points): 49 s on 16 vCPUs (AMD EPYC).", "Our DFT code, DD-RSH-CAM's screened stand-in single point with band energies (10 atoms, 25 k-points, bands at 1 k-point): 50 s on 16 vCPUs (AMD EPYC).", "Our DFT code, r²SCAN single point, 2 runs (10 atoms): 8 s (25 k-points) and 16 s (144 k-points) on 4 vCPUs (AMD EPYC).", "Our DFT code, r²SCAN single point with band energies, 5 runs (10 atoms): from 8 s (25 k-points, bands at 6 k-points) to 22 s (25 k-points, bands at 49 k-points) on 4 vCPUs (AMD EPYC), summing to 61 s.", "Our DFT code, HSE06 single point with band energies (10 atoms, 25 k-points, bands at 1 k-point): 42 s on 16 vCPUs (AMD EPYC).", "Our DFT code, r²SCAN DFPT Γ-point phonons, permittivity and Born charges with their ground state (10 atoms, 49 k-points, 200-point k-mesh for the density and further k-points of its own for the field's response): 72 s on 16 vCPUs (AMD EPYC).", "pydefect, finite-size charge corrections, 16 runs: 2 to 4 s each on 4 vCPUs (AMD EPYC), summing to 41 s.", "Its runs, timed or not, include those on the perfect crystal, and the semilocal search for the defect's structures."]}}